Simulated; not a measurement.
{"material": "amorphous Ga₀.₆Y₀.₄O₁.₅ on SiGe", "family": "amorphous insulators on silicon, germanium and other cubic channels", "design": {"channel": "SiGe", "host": "Ga", "guest": "Y", "share": 0.4, "nitrogen": 0}, "what": "one periodic stack of amorphous Ga₀.₆Y₀.₄O₁.₅ and SiGe(001), with two interfaces", "formula": "Ga31Y21Ge44O94Si44", "method": "A stack is periodic, with two abrupt interfaces on SiGe(001), and has no native oxide, interlayer, hydrogen or fixed charge. The insulator has just enough extra anions to take the electrons of the faces' cut bonds. The channel is an unstrained, ordered cell of eight atoms, and not a random alloy. The insulator was melted and quenched between the faces by the learned potential PET-MAD, with every mass set to 25 u, under restraints that keep the channel whole, its back bonds free of anions, the anions apart and the film unpolarised. Then r²SCAN relaxed it for up to about eight steps at one k-point, with the channel's inner planes held, and lined up the two sides by the potentials at their atoms. The insulator's edges are medians over 6 cells of the glass alone, which PET-MAD quenched and r²SCAN relaxed. They are from PBE0 with 1/ε∞ of exact exchange, in one snapshot of PET-MAD's zero-point and 300 K vibrations. The channel's edges are HSE06's at r²SCAN's lattice, with the valence edge raised as spin–orbit coupling raises r²SCAN's. The code is our DFT code, but for the channel's lattice and spin–orbit shift and the glass's ε∞, which are VASP's.", "check_against_measurements": {"summary": "This method failed its check, against internal photoemission from one group on 12 channels and photoemission from seven groups on silicon. Between channels, a change in the insulator's conduction edge over the channel's valence edge was 0.68 eV off (root mean square), where 0.5 was allowed and predicting no change gives 0.70. A change of insulator was 0.69 eV off for electrons, against 0.64, and 0.87 for holes, against 0.92. Without silica, both were about twice as far off as predicting no change. Against internal photoemission, the conduction edges of insulators other than silica lay 0.5 eV too low on silicon, on average, and 0.5 eV too high on germanium. Barriers for holes were 0.7 eV too high on average, and Al₂O₃'s and HfO₂'s on silicon 0.9 to 2.3 eV too high. Nine of the alloy channels weren't compared, SiGe among them. The channel's gap, which the barrier for electrons subtracts, is unchecked, as are the density, the permittivity and the bonds.", "properties": {}}, "caveats": ["The potential feels no long-range field, and it sets where the ions near the interface end up, and so the interface's dipole. Melting eight pairs again in r²SCAN moved their mean barriers by up to 0.7 eV, and the standard errors leave that out.", "A stack has a gap if r²SCAN gives it over 0.3 eV at its one k-point. The others are averaged in, and the mean is unsound if they are the majority.", "By our own rule, a cell is partly crystallised if its cations' strongest Bragg peak is over half a perfect crystal's. Glassy ones have 0.15 to 0.4 of it, and some lie between.", "The hybrid's gaps of these glasses can miss those of real films by about 2 eV either way. Silica's is 9.9 eV against a measured 8.9 (Afanas'ev and Stesmans, 2000)."], "this_stack": {"electron_barrier_ev": 0.605, "hole_barrier_ev": 3.823, "r2scan_gap_at_one_k_point_ev": 0.703}, "mean_of_all_stacks": {"electron_barrier_ev": 0.778, "hole_barrier_ev": 3.65, "percent_with_a_gap": 100.0}, "partly_crystallised": false, "strongest_bragg_peak_of_the_cations": 0.299, "mean_atom_of_the_channel_faces": {"bonds_to_insulator_anions": 2.062, "bonds_to_insulator_cations": 0.0, "bonds_along_the_face": 0.0, "share_with_under_four_bonds": 0.0}, "largest_force_left_ev_angstrom": 0.097, "quench_ps": 13.8, "structure_from_learned_potential": {"lattice_angstrom": [[11.106, 0.0, 0.0], [0.0, 11.106, 0.0], [0.0, 0.0, 32.342]], "sites_fractional": [["Si", 0.9918, 0.978, 0.4285], ["Ge", 0.2738, 0.2698, 0.4271], ["Si", 0.028, 0.4977, 0.4583], ["Ge", 0.2198, 0.732, 0.433], ["Si", 0.5059, 0.0236, 0.4324], ["Ge", 0.73, 0.233, 0.4275], ["Si", 0.4928, 0.471, 0.4339], ["Ge", 0.7728, 0.766, 0.4201], ["Si", 0.114, 0.3923, 0.395], ["Ge", 0.3806, 0.1259, 0.384], ["Si", 0.1183, 0.8681, 0.3844], ["Ge", 0.3802, 0.619, 0.3929], ["Si", 0.6204, 0.3761, 0.385], ["Ge", 0.8866, 0.1262, 0.3881], ["Si", 0.6129, 0.8806, 0.3882], ["Ge", 0.8994, 0.609, 0.388], ["Si", 0.0072, 0.2583, 0.3468], ["Ge", 0.2466, 0.999, 0.344], ["Si", 0.9994, 0.7465, 0.3415], ["Ge", 0.2446, 0.5031, 0.347], ["Si", 0.5041, 0.2503, 0.342], ["Ge", 0.7468, 0.003, 0.3449], ["Si", 0.4989, 0.7482, 0.346], ["Ge", 0.7509, 0.5046, 0.3447], ["Si", 0.1223, 0.125, 0.3005], ["Ge", 0.3778, 0.375, 0.3005], ["Si", 0.1223, 0.625, 0.3005], ["Ge", 0.3778, 0.875, 0.3005], ["Si", 0.6223, 0.125, 0.3005], ["Ge", 0.8778, 0.375, 0.3005], ["Si", 0.6223, 0.625, 0.3005], ["Ge", 0.8778, 0.875, 0.3005], ["Si", 0.0027, 0.0, 0.2575], ["Ge", 0.2472, 0.25, 0.2575], ["Si", 0.0027, 0.5, 0.2575], ["Ge", 0.2472, 0.75, 0.2575], ["Si", 0.5027, 0.0, 0.2575], ["Ge", 0.7472, 0.25, 0.2575], ["Si", 0.5027, 0.5, 0.2575], ["Ge", 0.7472, 0.75, 0.2575], ["Si", 0.1223, 0.375, 0.2146], ["Ge", 0.3778, 0.125, 0.2146], ["Si", 0.1223, 0.875, 0.2146], ["Ge", 0.3778, 0.625, 0.2146], ["Si", 0.6223, 0.375, 0.2146], ["Ge", 0.8778, 0.125, 0.2146], ["Si", 0.6223, 0.875, 0.2146], ["Ge", 0.8778, 0.625, 0.2146], ["Si", 0.0027, 0.25, 0.1717], ["Ge", 0.2472, 0.0, 0.1717], ["Si", 0.0027, 0.75, 0.1717], ["Ge", 0.2472, 0.5, 0.1717], ["Si", 0.5027, 0.25, 0.1717], ["Ge", 0.7472, 0.0, 0.1717], ["Si", 0.5027, 0.75, 0.1717], ["Ge", 0.7472, 0.5, 0.1717], ["Si", 0.1223, 0.125, 0.1288], ["Ge", 0.3778, 0.375, 0.1288], ["Si", 0.1223, 0.625, 0.1288], ["Ge", 0.3778, 0.875, 0.1288], ["Si", 0.6223, 0.125, 0.1288], ["Ge", 0.8778, 0.375, 0.1288], ["Si", 0.6223, 0.625, 0.1288], ["Ge", 0.8778, 0.875, 0.1288], ["Si", 0.0095, 0.9907, 0.0861], ["Ge", 0.2591, 0.2442, 0.0853], ["Si", 0.0081, 0.4931, 0.086], ["Ge", 0.251, 0.7467, 0.0845], ["Si", 0.5095, 0.9959, 0.084], ["Ge", 0.7538, 0.2469, 0.0858], ["Si", 0.5048, 0.4967, 0.085], ["Ge", 0.7478, 0.7524, 0.0845], ["Si", 0.135, 0.3689, 0.0436], ["Ge", 0.3978, 0.1273, 0.0401], ["Si", 0.1222, 0.8647, 0.0398], ["Ge", 0.3872, 0.6267, 0.0416], ["Si", 0.6292, 0.3707, 0.0426], ["Ge", 0.8927, 0.1222, 0.0456], ["Si", 0.6272, 0.8755, 0.0373], ["Ge", 0.8837, 0.6228, 0.0458], ["Si", 0.0386, 0.2205, 0.0041], ["Ge", 0.2475, 0.0106, 0.0021], ["Si", 0.0148, 0.7139, 0.9981], ["Ge", 0.2421, 0.5136, 1.0], ["Si", 0.5475, 0.2311, 0.9955], ["Ge", 0.7601, 0.02, 0.9971], ["Si", 0.523, 0.7283, 0.9953], ["Ge", 0.7369, 0.5216, 0.0024], ["O", 0.6766, 0.2821, 0.723], ["O", 0.1336, 0.481, 0.6685], ["O", 0.5823, 0.045, 0.5653], ["O", 0.0126, 0.0261, 0.6128], ["O", 0.3391, 0.9513, 0.5615], ["O", 0.2553, 0.8104, 0.4798], ["Ga", 0.6512, 0.822, 0.6764], ["Ga", 0.2674, 0.2983, 0.8347], ["Ga", 0.4781, 0.3022, 0.9024], ["O", 0.1862, 0.462, 0.8439], ["O", 0.365, 0.8997, 0.7853], ["O", 0.6391, 0.9773, 0.7064], ["O", 0.8438, 0.033, 0.5513], ["Ga", 0.3222, 0.8126, 0.6586], ["O", 0.0394, 0.7255, 0.7198], ["Y", 0.0174, 0.9082, 0.919], ["O", 0.5021, 0.4785, 0.6067], ["Ga", 0.7895, 0.4951, 0.7892], ["O", 0.4903, 0.307, 0.9585], ["Ga", 0.5027, 0.5983, 0.6445], ["O", 0.1796, 0.7779, 0.9196], ["O", 0.0003, 0.4989, 0.9033], ["Ga", 0.8341, 0.9116, 0.8413], ["O", 0.8851, 0.5151, 0.4646], ["O", 0.1314, 0.1193, 0.9847], ["Ga", 0.9051, 0.3876, 0.9323], ["O", 0.5079, 0.7873, 0.7111], ["O", 0.9684, 0.9848, 0.6967], ["Y", 0.237, 0.0109, 0.5028], ["O", 0.429, 0.0801, 0.74], ["Y", 0.5072, 0.8519, 0.5723], ["O", 0.9127, 0.0519, 0.8612], ["O", 0.6221, 0.4868, 0.7907], ["O", 0.8359, 0.003, 0.9486], ["O", 0.766, 0.1106, 0.6392], ["O", 0.4926, 0.5334, 0.6986], ["Ga", 0.6702, 0.675, 0.5158], ["O", 0.6337, 0.3276, 0.5521], ["Ga", 0.2829, 0.0506, 0.774], ["O", 0.4597, 0.7692, 0.9537], ["Y", 0.8306, 0.3992, 0.5188], ["O", 0.7904, 0.8105, 0.7093], ["Ga", 0.3414, 0.8168, 0.9183], ["O", 0.0552, 0.8379, 0.5466], ["Ga", 0.3193, 0.7932, 0.8289], ["O", 0.7485, 0.7935, 0.5517], ["Y", 0.2095, 0.3253, 0.5297], ["O", 0.1697, 0.8831, 0.6505], ["O", 0.8243, 0.5524, 0.7385], ["Y", 0.5651, 0.1486, 0.6912], ["Y", 0.8878, 0.8775, 0.5117], ["Ga", 0.9227, 0.0937, 0.6547], ["O", 0.7412, 0.7519, 0.4739], ["O", 0.7426, 0.2675, 0.4807], ["O", 0.1528, 0.6793, 0.597], ["O", 0.2862, 0.4893, 0.9493], ["O", 0.5644, 0.5172, 0.4743], ["Ga", 0.0646, 0.086, 0.8422], ["O", 0.6319, 0.6345, 0.986], ["O", 0.043, 0.9977, 0.4748], ["Ga", 0.0677, 0.849, 0.6041], ["Ga", 0.0148, 0.0384, 0.7494], ["O", 0.3971, 0.6419, 0.7873], ["O", 0.3813, 0.9112, 0.8698], ["Ga", 0.1476, 0.6004, 0.7087], ["O", 0.5436, 0.4074, 0.8659], ["O", 0.1754, 0.0756, 0.7273], ["Ga", 0.5348, 0.3518, 0.8098], ["O", 0.6636, 0.6502, 0.655], ["Y", 0.5352, 0.5987, 0.847], ["Y", 0.5677, 0.175, 0.5141], ["Ga", 0.4982, 0.9267, 0.7436], ["O", 0.9306, 0.8036, 0.8706], ["Ga", 0.4254, 0.6523, 0.7311], ["Ga", 0.0971, 0.5351, 0.6137], ["Y", 0.9825, 0.3846, 0.8439], ["O", 0.394, 0.3687, 0.4496], ["O", 0.4411, 0.0159, 0.4773], ["O", 0.3973, 0.2451, 0.5442], ["Ga", 0.943, 0.8156, 0.687], ["O", 0.2942, 0.5133, 0.5308], ["O", 0.9308, 0.5134, 0.6107], ["Y", 0.4844, 0.4869, 0.5377], ["O", 0.9608, 0.2832, 0.9689], ["Ga", 0.2238, 0.0353, 0.6744], ["Y", 0.1908, 0.5829, 0.9021], ["Y", 0.7491, 0.1245, 0.9011], ["Y", 0.792, 0.6667, 0.6022], ["O", 0.2884, 0.691, 0.6991], ["Ga", 0.7254, 0.0147, 0.5943], ["O", 0.1402, 0.5391, 0.7606], ["O", 0.1072, 0.24, 0.8284], ["O", 0.3784, 0.9768, 0.6604], ["O", 0.7936, 0.4958, 0.9514], ["O", 0.6162, 0.2068, 0.804], ["Y", 0.8461, 0.6454, 0.8991], ["O", 0.2342, 0.1816, 0.6468], ["O", 0.5118, 0.2192, 0.6323], ["O", 0.1519, 0.3842, 0.5958], ["O", 0.7348, 0.5519, 0.5469], ["O", 0.8474, 0.0866, 0.7588], ["O", 0.9082, 0.2752, 0.5699], ["Y", 0.5298, 0.0319, 0.8303], ["O", 0.2324, 0.198, 0.4734], ["O", 0.8521, 0.296, 0.889], ["Ga", 0.7601, 0.9305, 0.7506], ["O", 0.5146, 0.6886, 0.536], ["O", 0.9343, 0.7821, 0.6319], ["Y", 0.369, 0.1215, 0.5961], ["O", 0.682, 0.6759, 0.872], ["O", 0.6601, 0.8747, 0.6217], ["O", 0.9407, 0.7535, 0.9573], ["O", 0.141, 0.1387, 0.5488], ["O", 0.8483, 0.3376, 0.7947], ["O", 0.1398, 0.0342, 0.8886], ["O", 0.9775, 0.2594, 0.657], ["O", 0.4262, 0.7335, 0.6241], ["O", 0.5356, 0.1467, 0.8896], ["Y", 0.6897, 0.4754, 0.7019], ["O", 0.7305, 0.3873, 0.6396], ["Y", 0.0015, 0.6992, 0.7889], ["Ga", 0.1371, 0.3134, 0.6471], ["O", 0.6546, 0.1403, 0.9771], ["O", 0.8781, 0.8865, 0.4389], ["Ga", 0.9846, 0.123, 0.5661], ["O", 0.8745, 0.8617, 0.7881], ["O", 0.3165, 0.2825, 0.8897], ["O", 0.1778, 0.7096, 0.82], ["O", 0.6941, 0.9741, 0.8614], ["O", 0.1146, 0.6123, 0.9862], ["O", 0.3308, 0.1327, 0.8222], ["Ga", 0.8821, 0.353, 0.6195], ["Ga", 0.2568, 0.547, 0.8007], ["O", 0.621, 0.9187, 0.7831], ["O", 0.8967, 0.5662, 0.8266], ["O", 0.0558, 0.4143, 0.4991], ["O", 0.3721, 0.3868, 0.8001], ["Ga", 0.7537, 0.2244, 0.7701], ["O", 0.1128, 0.6248, 0.464], ["O", 0.3665, 0.6793, 0.8727], ["Y", 0.1999, 0.6821, 0.5292], ["Y", 0.3193, 0.0865, 0.8983], ["Ga", 0.5988, 0.3388, 0.6074], ["O", 0.6159, 0.1189, 0.4436], ["O", 0.1058, 0.9991, 0.795], ["O", 0.3122, 0.9713, 0.9536]]}, "structure_after_r2scan": {"lattice_angstrom": [[11.106, 0.0, 0.0], [0.0, 11.106, 0.0], [0.0, 0.0, 32.342]], "sites_fractional": [["Si", 0.9918, 0.9796, 0.4238], ["Ge", 0.2703, 0.2639, 0.4252], ["Si", 0.0292, 0.5012, 0.4547], ["Ge", 0.2169, 0.738, 0.4304], ["Si", 0.5018, 0.0188, 0.4304], ["Ge", 0.723, 0.2298, 0.428], ["Si", 0.4856, 0.4664, 0.4327], ["Ge", 0.7776, 0.7623, 0.4213], ["Si", 0.1158, 0.3873, 0.3953], ["Ge", 0.3798, 0.1231, 0.3825], ["Si", 0.1188, 0.8693, 0.3814], ["Ge", 0.3763, 0.6196, 0.3931], ["Si", 0.6177, 0.3738, 0.3851], ["Ge", 0.882, 0.1303, 0.388], ["Si", 0.6127, 0.8722, 0.3898], ["Ge", 0.8985, 0.6054, 0.3872], ["Si", 0.0054, 0.2586, 0.3463], ["Ge", 0.2467, 0.9985, 0.3421], ["Si", 0.9954, 0.7436, 0.3411], ["Ge", 0.2433, 0.5012, 0.3468], ["Si", 0.5034, 0.2495, 0.3413], ["Ge", 0.7445, 1.0, 0.3456], ["Si", 0.4973, 0.7463, 0.3457], ["Ge", 0.7483, 0.503, 0.344], ["Si", 0.1223, 0.125, 0.3005], ["Ge", 0.3778, 0.375, 0.3005], ["Si", 0.1223, 0.625, 0.3005], ["Ge", 0.3778, 0.875, 0.3005], ["Si", 0.6223, 0.125, 0.3005], ["Ge", 0.8778, 0.375, 0.3005], ["Si", 0.6223, 0.625, 0.3005], ["Ge", 0.8778, 0.875, 0.3005], ["Si", 0.0027, 0.0, 0.2575], ["Ge", 0.2472, 0.25, 0.2575], ["Si", 0.0027, 0.5, 0.2575], ["Ge", 0.2472, 0.75, 0.2575], ["Si", 0.5027, 0.0, 0.2575], ["Ge", 0.7472, 0.25, 0.2575], ["Si", 0.5027, 0.5, 0.2575], ["Ge", 0.7472, 0.75, 0.2575], ["Si", 0.1223, 0.375, 0.2146], ["Ge", 0.3778, 0.125, 0.2146], ["Si", 0.1223, 0.875, 0.2146], ["Ge", 0.3778, 0.625, 0.2146], ["Si", 0.6223, 0.375, 0.2146], ["Ge", 0.8778, 0.125, 0.2146], ["Si", 0.6223, 0.875, 0.2146], ["Ge", 0.8778, 0.625, 0.2146], ["Si", 0.0027, 0.25, 0.1717], ["Ge", 0.2472, 0.0, 0.1717], ["Si", 0.0027, 0.75, 0.1717], ["Ge", 0.2472, 0.5, 0.1717], ["Si", 0.5027, 0.25, 0.1717], ["Ge", 0.7472, 0.0, 0.1717], ["Si", 0.5027, 0.75, 0.1717], ["Ge", 0.7472, 0.5, 0.1717], ["Si", 0.1223, 0.125, 0.1288], ["Ge", 0.3778, 0.375, 0.1288], ["Si", 0.1223, 0.625, 0.1288], ["Ge", 0.3778, 0.875, 0.1288], ["Si", 0.6223, 0.125, 0.1288], ["Ge", 0.8778, 0.375, 0.1288], ["Si", 0.6223, 0.625, 0.1288], ["Ge", 0.8778, 0.875, 0.1288], ["Si", 0.0046, 0.9941, 0.0855], ["Ge", 0.2565, 0.2465, 0.0853], ["Si", 0.0057, 0.4942, 0.0861], ["Ge", 0.2489, 0.7477, 0.0844], ["Si", 0.5065, 0.9979, 0.0842], ["Ge", 0.752, 0.2487, 0.0859], ["Si", 0.5009, 0.4985, 0.0853], ["Ge", 0.7458, 0.7536, 0.0848], ["Si", 0.1306, 0.37, 0.043], ["Ge", 0.3922, 0.1273, 0.0399], ["Si", 0.1161, 0.864, 0.0399], ["Ge", 0.3821, 0.6253, 0.0407], ["Si", 0.6228, 0.3705, 0.0432], ["Ge", 0.8882, 0.1262, 0.0437], ["Si", 0.6227, 0.8756, 0.0375], ["Ge", 0.8789, 0.6216, 0.0459], ["Si", 0.0369, 0.2228, 0.0022], ["Ge", 0.2411, 0.0082, 0.0037], ["Si", 0.0093, 0.7132, 0.9984], ["Ge", 0.2359, 0.5125, 0.9988], ["Si", 0.5391, 0.2333, 0.9959], ["Ge", 0.7505, 0.021, 0.9977], ["Si", 0.5196, 0.7286, 0.9958], ["Ge", 0.7287, 0.5208, 0.0038], ["O", 0.6414, 0.2598, 0.7213], ["O", 0.1117, 0.4761, 0.6699], ["O", 0.5996, 0.0144, 0.5555], ["O", 0.0226, 0.0241, 0.6107], ["O", 0.3285, 0.9669, 0.5627], ["O", 0.2487, 0.8012, 0.4802], ["Ga", 0.6301, 0.8125, 0.6766], ["Ga", 0.2457, 0.2917, 0.8358], ["Ga", 0.4591, 0.2997, 0.903], ["O", 0.1677, 0.4549, 0.8451], ["O", 0.3395, 0.8866, 0.7873], ["O", 0.6099, 0.9669, 0.7058], ["O", 0.8623, 0.0335, 0.5438], ["Ga", 0.3116, 0.8044, 0.6642], ["O", 0.0161, 0.7206, 0.7227], ["Y", 0.9992, 0.9055, 0.9188], ["O", 0.4929, 0.4708, 0.6067], ["Ga", 0.771, 0.4855, 0.7838], ["O", 0.4826, 0.3086, 0.9584], ["Ga", 0.4829, 0.5901, 0.6444], ["O", 0.1671, 0.778, 0.9189], ["O", 0.9761, 0.5013, 0.9006], ["Ga", 0.8102, 0.9026, 0.8427], ["O", 0.8892, 0.4768, 0.4654], ["O", 0.1303, 0.1192, 0.9848], ["Ga", 0.8924, 0.3825, 0.931], ["O", 0.4813, 0.7753, 0.7116], ["O", 0.9563, 0.9793, 0.6956], ["Y", 0.2347, 0.006, 0.5017], ["O", 0.4066, 0.0684, 0.7454], ["Y", 0.4841, 0.8592, 0.5766], ["O", 0.891, 0.0429, 0.8624], ["O", 0.6029, 0.4786, 0.7897], ["O", 0.8206, 0.9996, 0.9482], ["O", 0.7683, 0.0731, 0.6284], ["O", 0.4644, 0.5202, 0.6973], ["Ga", 0.684, 0.7052, 0.5216], ["O", 0.6232, 0.3275, 0.5512], ["Ga", 0.2585, 0.0388, 0.7768], ["O", 0.4538, 0.7668, 0.9539], ["Y", 0.8071, 0.3967, 0.5202], ["O", 0.7718, 0.8082, 0.7085], ["Ga", 0.3293, 0.8156, 0.9216], ["O", 0.0707, 0.8433, 0.545], ["Ga", 0.2997, 0.7882, 0.8334], ["O", 0.7788, 0.8096, 0.5569], ["Y", 0.219, 0.3338, 0.5257], ["O", 0.1602, 0.8715, 0.651], ["O", 0.7955, 0.5285, 0.7312], ["Y", 0.517, 0.1301, 0.6909], ["Y", 0.9119, 0.8806, 0.5074], ["Ga", 0.9156, 0.079, 0.6502], ["O", 0.7686, 0.7457, 0.4771], ["O", 0.7312, 0.2596, 0.4817], ["O", 0.1276, 0.6655, 0.5919], ["O", 0.275, 0.4887, 0.9475], ["O", 0.5599, 0.5084, 0.4729], ["Ga", 0.0412, 0.0827, 0.8431], ["O", 0.6307, 0.6374, 0.9844], ["O", 0.0493, 0.997, 0.4698], ["Ga", 0.0649, 0.838, 0.6027], ["Ga", 0.9922, 0.0324, 0.7495], ["O", 0.3792, 0.6276, 0.7877], ["O", 0.3645, 0.9071, 0.8718], ["Ga", 0.1218, 0.5937, 0.7111], ["O", 0.5233, 0.4028, 0.8655], ["O", 0.1552, 0.0636, 0.7295], ["Ga", 0.5148, 0.3458, 0.8097], ["O", 0.6438, 0.6366, 0.6572], ["Y", 0.5208, 0.5932, 0.8466], ["Y", 0.561, 0.1641, 0.5141], ["Ga", 0.4726, 0.9126, 0.7455], ["O", 0.9122, 0.795, 0.8706], ["Ga", 0.4029, 0.6359, 0.7318], ["Ga", 0.0812, 0.5246, 0.6136], ["Y", 0.9592, 0.3832, 0.8415], ["O", 0.3844, 0.3666, 0.4482], ["O", 0.43, 0.0116, 0.4743], ["O", 0.3909, 0.238, 0.5427], ["Ga", 0.9269, 0.8117, 0.6878], ["O", 0.3103, 0.5176, 0.5319], ["O", 0.9137, 0.504, 0.6121], ["Y", 0.4995, 0.5055, 0.5376], ["O", 0.9732, 0.2814, 0.9629], ["Ga", 0.2015, 0.0251, 0.676], ["Y", 0.1716, 0.582, 0.9024], ["Y", 0.7284, 0.121, 0.9011], ["Y", 0.7806, 0.664, 0.6072], ["O", 0.2643, 0.6819, 0.702], ["Ga", 0.7398, 0.9725, 0.5837], ["O", 0.1186, 0.5338, 0.7631], ["O", 0.0841, 0.2357, 0.8284], ["O", 0.3612, 0.9709, 0.6667], ["O", 0.7823, 0.4871, 0.9529], ["O", 0.5956, 0.2002, 0.8047], ["Y", 0.8235, 0.6446, 0.9046], ["O", 0.2163, 0.1789, 0.6535], ["O", 0.4865, 0.2052, 0.6293], ["O", 0.1483, 0.3764, 0.5973], ["O", 0.7253, 0.5637, 0.5487], ["O", 0.8242, 0.0771, 0.7572], ["O", 0.904, 0.2765, 0.5674], ["Y", 0.5081, 0.0285, 0.8308], ["O", 0.2237, 0.1987, 0.4724], ["O", 0.8341, 0.2919, 0.8881], ["Ga", 0.736, 0.9231, 0.7508], ["O", 0.5267, 0.7094, 0.537], ["O", 0.9274, 0.78, 0.6323], ["Y", 0.321, 0.1365, 0.594], ["O", 0.6696, 0.6698, 0.871], ["O", 0.6438, 0.8494, 0.621], ["O", 0.9305, 0.751, 0.958], ["O", 0.1458, 0.1493, 0.5494], ["O", 0.8268, 0.3268, 0.7917], ["O", 0.1204, 0.031, 0.8887], ["O", 0.9607, 0.2481, 0.655], ["O", 0.4045, 0.726, 0.6259], ["O", 0.5153, 0.1431, 0.8899], ["Y", 0.659, 0.4512, 0.6984], ["O", 0.7128, 0.3641, 0.6378], ["Y", 0.9855, 0.7036, 0.7932], ["Ga", 0.1188, 0.3102, 0.6495], ["O", 0.6455, 0.1417, 0.9771], ["O", 0.8784, 0.8896, 0.4356], ["Ga", 0.9874, 0.1261, 0.5647], ["O", 0.8479, 0.8544, 0.7891], ["O", 0.298, 0.2775, 0.8906], ["O", 0.1606, 0.7012, 0.8241], ["O", 0.6716, 0.969, 0.8621], ["O", 0.1078, 0.6123, 0.9845], ["O", 0.3056, 0.1226, 0.8245], ["Ga", 0.8657, 0.3425, 0.6183], ["Ga", 0.2378, 0.5402, 0.8022], ["O", 0.5976, 0.9093, 0.7836], ["O", 0.8779, 0.5591, 0.8198], ["O", 0.0894, 0.4673, 0.5009], ["O", 0.351, 0.3744, 0.8], ["Ga", 0.7277, 0.2145, 0.7681], ["O", 0.0926, 0.6421, 0.4543], ["O", 0.3537, 0.6722, 0.8733], ["Y", 0.1777, 0.6541, 0.5234], ["Y", 0.2993, 0.0829, 0.8998], ["Ga", 0.5779, 0.3236, 0.6059], ["O", 0.6108, 0.113, 0.4432], ["O", 0.0774, 0.9904, 0.7964], ["O", 0.3027, 0.9666, 0.9547]]}, "definitions": "The barrier for holes is the channel's valence edge less the insulator's, and that for electrons is the insulator's conduction edge less the channel's. By our own rule, the glass's valence edge passes over one filled level for every 20 anions, which in oxides usually puts it 0.2 to 0.7 eV under the highest, and with nitrogen can put it further. Its conduction edge passes over up to as many empty levels that are spread over fewer than ten atoms.", "run_times": ["r²SCAN and HSE06 on the channel's crystal in our DFT code (8 atoms): 40 s on 16 vCPUs (AMD EPYC).", "melt, quench and vibrations of the glass with PET-MAD, 6 runs (110 atoms): 1,584 to 2,793 s each on 4 vCPUs (AMD EPYC).", "r²SCAN relaxation of the glass in our DFT code, 6 runs (110 atoms): 148 to 642 s each on 16 vCPUs (AMD EPYC).", "levels of the glass in our DFT code, once with HSE06 and twice with dielectric-dependent PBE0, 6 runs (110 atoms): 291 to 576 s each on 16 vCPUs (AMD EPYC).", "melt and quench of the insulator on the channel with PET-MAD, 10 runs (234 atoms): 599 to 1,434 s each on 16 vCPUs (AMD EPYC, Intel Xeon).", "r²SCAN relaxation of the stack in our DFT code, 10 runs (234 atoms): 164 to 559 s each on 16 vCPUs (AMD EPYC, Intel Xeon)."]}